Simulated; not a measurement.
{"formula": "C7H6ClN5Zn", "space_group": "Cc", "property": "electric field gradients and quadrupole couplings", "method": {"name": "r²SCAN+rVV10", "program": "dft", "known_error": "In our tests on 74 crystals, 83 quadrupole couplings of various elements lay typically 10% from the measured ones, and within 25% four times in five, though small ones can be far off."}, "notes": ["The gradients are for atoms at rest. Vzz is the tensor's principal value of largest size. A coupling is the size of eQVzz/h, for the isotope's tabulated quadrupole moment Q (Stone, IAEA, INDC(NDS)-0833, 2021). A site's number counts its element's sites in the structure's order.", "Our tests had no ²H, and no ¹⁴N in a molecule. Where water or a CH₃, NH₃ or NH₄ group turns, a measured coupling is an average, and can be far smaller.", "The remaining notes are on the crystal's structure and ground state.", "The gap in r²SCAN+rVV10 is typically 20 to 30% too narrow, by our tests."], "caution": "Some of these results are doubtful; see the notes after them.", "structure": {"cell": {"a": 7.047, "b": 15.741, "c": 8.455, "beta": 101.37}, "sites": [["Zn", "4a", 0.0004, 0.1394, 0.0019], ["C", "4a", 0.049, 0.4838, 0.6748], ["C", "4a", 0.0897, 0.4304, 0.1629], ["C", "4a", 0.1709, 0.4249, 0.6259], ["C", "4a", 0.2518, 0.4057, 0.1034], ["C", "4a", 0.2589, 0.2608, 0.2231], ["C", "4a", 0.3082, 0.3138, 0.0916], ["C", "4a", 0.3667, 0.4688, 0.056], ["N", "4a", 0.1327, 0.1652, 0.353], ["N", "4a", 0.1385, 0.1948, 0.2042], ["N", "4a", 0.2442, 0.2116, 0.4582], ["N", "4a", 0.326, 0.2722, 0.3805], ["N", "4a", 0.3265, 0.4485, 0.567], ["H", "4a", -0.0053, 0.3836, 0.2006], ["H", "4a", 0.1454, 0.3571, 0.6315], ["H", "4a", 0.2381, 0.2865, 0.9756], ["H", "4a", 0.4641, 0.3104, 0.0963], ["H", "4a", 0.4236, 0.0366, 0.2209], ["H", "4a", 0.4941, 0.4531, 0.0078], ["Cl", "4a", 0.2102, 0.0928, 0.8616]], "relaxed_in": "r²SCAN+rVV10", "starting_structure": "a measured one from the Crystallography Open Database"}, "values": {"sites": {"Zn": {"Vzz_1e21_V_per_m2": -1.24, "asymmetry": 0.26, "isotope": "67Zn", "quadrupole_coupling_size_MHz": 3.65, "highest_NQR_line_MHz": 1.08}, "C1": {"Vzz_1e21_V_per_m2": 3.19, "asymmetry": 0.04}, "C2": {"Vzz_1e21_V_per_m2": 3.93, "asymmetry": 0.07}, "C3": {"Vzz_1e21_V_per_m2": 2.68, "asymmetry": 0.98}, "C4": {"Vzz_1e21_V_per_m2": 2.58, "asymmetry": 0.55}, "C5": {"Vzz_1e21_V_per_m2": -1.88, "asymmetry": 0.96}, "C6": {"Vzz_1e21_V_per_m2": 1.39, "asymmetry": 0.89}, "C7": {"Vzz_1e21_V_per_m2": 3.03, "asymmetry": 0.91}, "N1": {"Vzz_1e21_V_per_m2": -9.31, "asymmetry": 0.49, "isotope": "14N", "quadrupole_coupling_size_MHz": 4.6, "highest_NQR_line_MHz": 4.01}, "N2": {"Vzz_1e21_V_per_m2": 5.47, "asymmetry": 0.86, "isotope": "14N", "quadrupole_coupling_size_MHz": 2.7, "highest_NQR_line_MHz": 2.61}, "N3": {"Vzz_1e21_V_per_m2": -9.32, "asymmetry": 0.48, "isotope": "14N", "quadrupole_coupling_size_MHz": 4.6, "highest_NQR_line_MHz": 4.01}, "N4": {"Vzz_1e21_V_per_m2": 5.61, "asymmetry": 0.78, "isotope": "14N", "quadrupole_coupling_size_MHz": 2.77, "highest_NQR_line_MHz": 2.62}, "N5": {"Vzz_1e21_V_per_m2": -5.7, "asymmetry": 0.05, "isotope": "14N", "quadrupole_coupling_size_MHz": 2.82, "highest_NQR_line_MHz": 2.15}, "H1": {"Vzz_1e21_V_per_m2": 2.75, "asymmetry": 0.05, "isotope": "2H", "quadrupole_coupling_size_MHz": 0.19, "highest_NQR_line_MHz": 0.145}, "H2": {"Vzz_1e21_V_per_m2": 2.8, "asymmetry": 0.09, "isotope": "2H", "quadrupole_coupling_size_MHz": 0.193, "highest_NQR_line_MHz": 0.15}, "H3": {"Vzz_1e21_V_per_m2": 2.7, "asymmetry": 0.05, "isotope": "2H", "quadrupole_coupling_size_MHz": 0.186, "highest_NQR_line_MHz": 0.142}, "H4": {"Vzz_1e21_V_per_m2": 2.63, "asymmetry": 0.06, "isotope": "2H", "quadrupole_coupling_size_MHz": 0.182, "highest_NQR_line_MHz": 0.139}, "H5": {"Vzz_1e21_V_per_m2": 2.86, "asymmetry": 0.06, "isotope": "2H", "quadrupole_coupling_size_MHz": 0.197, "highest_NQR_line_MHz": 0.151}, "H6": {"Vzz_1e21_V_per_m2": 2.68, "asymmetry": 0.09, "isotope": "2H", "quadrupole_coupling_size_MHz": 0.185, "highest_NQR_line_MHz": 0.143}, "Cl": {"Vzz_1e21_V_per_m2": 11.9, "asymmetry": 0.13, "Vzz_axis": "towards a neighbouring Zn", "isotope": "35Cl", "quadrupole_coupling_size_MHz": 23.5, "highest_NQR_line_MHz": 11.8}}}, "ground_state": {"method": "r²SCAN+rVV10", "program": "dft", "energy_above_hull_meV_per_atom": 230, "magnetic_order": "none"}, "notes_on_the_results": {"notes": ["Among the atoms of Cl, Vzz lies along 2 different directions.", "By Löwdin's projections, Cl's p orbital along the axis of Vzz holds 1.80 electrons, and the two across it 1.96 each on average. These counts move charge from anions to cations, so they compare only between sites with like neighbours, and to about 0.03 electron. In our tests an imbalance of under 0.2 electron followed the gradient poorly.", "Where the asymmetry is near 1, Vzz's sign and axis say little."]}, "run_times": {"this_property": ["r²SCAN+rVV10 single point with electric field gradients (40 atoms, 96 k-points): 28 s on 16 vCPUs (AMD EPYC).", "r²SCAN+rVV10 single point (40 atoms, 96 k-points): 39 s on 16 vCPUs (AMD EPYC).", "Together these used 18 vCPU-minutes."]}}